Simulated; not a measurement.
{"material": "Si₀.₅Ge₀.₅/Ge on Si₀.₅Ge₀.₅(001)", "family": "junctions of silicon, germanium and tin", "design": {"substrate": "Si0.5Ge0.5", "face": "001", "first": "Si0.5Ge0.5", "second": "Ge"}, "junction": "Si₀.₅Ge₀.₅/Ge on Si₀.₅Ge₀.₅(001)", "substrate": "Si0.5Ge0.5", "face": "001", "method": "VASP. Each layer is strained to the substrate's lattice and relaxed in r²SCAN+rVV10. Its band edges are HSE06's, plus the shift that spin–orbit coupling gives the valence edge in r²SCAN. A superlattice of the two, relaxed in r²SCAN, lines them up. An alloy's conduction edge is the centre of its lowest unfolded valley. Its valence edge comes from the centre of its cell's three top levels, split again by the standard three-band formula, with its parents' calculated splitting under this strain and the cell's own strength of spin–orbit coupling.", "check_against_measurements": {"summary": "Against 19 measured junctions on (001), the barrier for holes missed by 0.10 eV on average, which passed narrowly. Most were measured by only one laboratory each, 17 have pure silicon as one side, and only three differ in tin, by up to 10%. The four barriers for electrons all join silicon to alloys with at most 35% germanium, so those in germanium-rich or tin alloys are unchecked, as are junctions of germanium with its tin alloys, the (110) face and the gaps.", "properties": {"barrier for holes": {"bar": "met", "least_change_taken_as_resolved": "0.2 eV"}, "barrier for electrons": {"bar": "missed, with only four measured junctions against the six needed, though those were 0.05 eV off on average", "least_change_taken_as_resolved": "0.2 eV"}}}, "limits": "The atoms are at rest and the interfaces abrupt. Each layer is taken as coherent and uniform, whether or not it could be grown so. This method's gaps are mostly too small, by up to about 0.3 eV in cubic III–V compounds, 0.5 in cubic II–VI ones and 0.9 in ZnO, so it can close a narrow gap that is really open. Against the centre of the top levels in cells of 256 atoms, in r²SCAN without spin–orbit coupling, an alloy's valence edge was mostly within 0.04 eV, but up to 0.12 too low in alloys of very unlike anions, whose highest, partly localised level lay up to 0.18 above it. The small cell also mixes the valleys, so the conduction edge can lie 0.3 eV above the cell's lowest level, and is then uncertain by about 0.1.", "definition": "A barrier is the step in energy that a carrier meets in passing from the first layer into the second, as the mean of the superlattice's two interfaces. For electrons it is the second layer's conduction edge less the first's, and for holes the first layer's valence edge less the second's.", "barriers_eV": {"HSE06": {"electrons": 0.238, "holes": -0.486}, "HSE06 with spin–orbit coupling": {"electrons": 0.238, "holes": -0.525}}, "alignment_as_calculated": "of type II, with electrons in the first layer and holes in the second, whose edges lie 0.44 eV apart", "first_layer": {"material": "Si0.5Ge0.5", "cell": "one special quasirandom structure of 32 atoms", "unstrained_a_by_Vegards_law_A": 5.541, "mean_strain_in_plane_percent": 0.0, "strain_along_growth_axis_percent": -0.26, "mean_tensile_stress_in_plane_GPa": 0.2, "mean_bond_lengths_A": {"Ge–Ge": 2.439, "Si–Ge": 2.396, "Si–Si": 2.359}, "band_gap_eV": {"HSE06": 1.027, "HSE06 with spin–orbit coupling": 0.968}, "HSE06_valleys_above_conduction_edge_eV": {"Δ": [0.06, 0.06, 0.0], "X": [0.2, 0.2, 0.13], "L": [0.46, 0.46, 0.46, 0.46], "Γ": [1.49]}, "splitting_of_top_two_valence_bands_from_its_parents_under_this_strain_eV": 0.0, "small_cells_own_highest_level_above_the_valence_edge_eV": 0.003, "structure_before_relaxing": {"cell_A": [[7.836, 0.0, 0.0], [0.0, 7.836, 0.0], [0.0, 0.0, 11.082]], "symbols": ["Ge", "Si", "Ge", "Ge", "Ge", "Ge", "Si", "Ge", "Si", "Si", "Si", "Ge", "Si", "Ge", "Ge", "Ge", "Ge", "Si", "Si", "Si", "Ge", "Ge", "Ge", "Si", "Si", "Si", "Ge", "Si", "Si", "Ge", "Si", "Si"], "positions_A": [[0.0, 0.0, 0.693], [1.959, 0.0, 2.078], [1.959, 1.959, 3.463], [0.0, 1.959, 4.848], [0.0, 0.0, 6.234], [1.959, 0.0, 7.619], [1.959, 1.959, 9.004], [0.0, 1.959, 10.389], [0.0, 3.918, 0.693], [1.959, 3.918, 2.078], [1.959, 5.877, 3.463], [0.0, 5.877, 4.848], [0.0, 3.918, 6.234], [1.959, 3.918, 7.619], [1.959, 5.877, 9.004], [0.0, 5.877, 10.389], [3.918, 0.0, 0.693], [5.877, 0.0, 2.078], [5.877, 1.959, 3.463], [3.918, 1.959, 4.848], [3.918, 0.0, 6.234], [5.877, 0.0, 7.619], [5.877, 1.959, 9.004], [3.918, 1.959, 10.389], [3.918, 3.918, 0.693], [5.877, 3.918, 2.078], [5.877, 5.877, 3.463], [3.918, 5.877, 4.848], [3.918, 3.918, 6.234], [5.877, 3.918, 7.619], [5.877, 5.877, 9.004], [3.918, 5.877, 10.389]]}, "structure_after_relaxing": {"cell_A": [[7.836, 0.0, 0.0], [0.0, 7.836, 0.0], [0.0, 0.0, 11.053]], "symbols": ["Ge", "Si", "Ge", "Ge", "Ge", "Ge", "Si", "Ge", "Si", "Si", "Si", "Ge", "Si", "Ge", "Ge", "Ge", "Ge", "Si", "Si", "Si", "Ge", "Ge", "Ge", "Si", "Si", "Si", "Ge", "Si", "Si", "Ge", "Si", "Si"], "positions_A": [[0.0, -0.0, 0.748], [1.976, -0.028, 2.099], [1.989, 1.974, 3.428], [-0.031, 1.99, 4.814], [-0.0, 0.0, 6.221], [1.977, 0.031, 7.628], [1.989, 1.977, 9.006], [0.031, 1.989, 10.385], [0.0, 3.918, 0.743], [1.973, 3.946, 2.046], [1.99, 5.862, 3.428], [0.031, 5.846, 4.814], [-0.0, 3.918, 6.218], [1.974, 3.888, 7.569], [1.989, 5.86, 9.006], [-0.031, 5.847, 10.385], [3.918, 0.0, 0.689], [5.86, 0.028, 2.099], [5.847, 1.974, 3.428], [3.946, 1.989, 4.813], [3.918, -0.0, 6.162], [5.859, -0.031, 7.628], [5.848, 1.976, 9.006], [3.89, 1.989, 10.383], [3.918, 3.918, 0.689], [5.863, 3.89, 2.046], [5.847, 5.862, 3.428], [3.89, 5.847, 4.813], [3.918, 3.918, 6.164], [5.862, 3.948, 7.569], [5.847, 5.859, 9.006], [3.946, 5.847, 10.383]]}}, "second_layer": {"material": "Ge", "cell": "four atoms", "unstrained_a_by_Vegards_law_A": 5.65, "mean_strain_in_plane_percent": -1.93, "strain_along_growth_axis_percent": 1.45, "mean_tensile_stress_in_plane_GPa": -3.0, "mean_bond_lengths_A": {"Ge–Ge": 2.427}, "band_gap_eV": {"HSE06": 0.778, "HSE06 with spin–orbit coupling": 0.681}, "HSE06_valleys_above_conduction_edge_eV": {"L": [0.0, 0.0, 0.0, 0.0], "Δ": [0.03, 0.03, 0.36], "X": [0.25, 0.25, 0.54], "Γ": [0.27]}, "r2SCAN_splitting_of_top_two_valence_bands_eV": 0.123, "structure_before_relaxing": {"cell_A": [[3.918, 0.0, 0.0], [0.0, 3.918, 0.0], [0.0, 0.0, 5.754]], "symbols": ["Ge", "Ge", "Ge", "Ge"], "positions_A": [[0.0, 0.0, 0.719], [1.959, 0.0, 2.158], [1.959, 1.959, 3.597], [0.0, 1.959, 5.035]]}, "structure_after_relaxing": {"cell_A": [[3.918, 0.0, 0.0], [0.0, 3.918, 0.0], [0.0, 0.0, 5.732]], "symbols": ["Ge", "Ge", "Ge", "Ge"], "positions_A": [[0.0, -0.0, 0.716], [1.959, 0.0, 2.149], [1.959, 1.959, 3.582], [-0.0, 1.959, 5.015]]}}, "superlattice_before_relaxing": {"cell_A": [[7.836, 0.0, 0.0], [0.0, 7.836, 0.0], [0.0, 0.0, 33.775]], "symbols": ["Ge", "Si", "Ge", "Ge", "Ge", "Ge", "Si", "Ge", "Si", "Si", "Si", "Ge", "Si", "Ge", "Ge", "Ge", "Ge", "Si", "Si", "Si", "Ge", "Ge", "Ge", "Si", "Si", "Si", "Ge", "Si", "Si", "Ge", "Si", "Si", "Ge", "Si", "Ge", "Ge", "Si", "Si", "Si", "Ge", "Ge", "Si", "Si", "Si", "Si", "Si", "Ge", "Si", "Ge", "Ge", "Ge", "Ge", "Ge", "Ge", "Ge", "Ge", "Ge", "Ge", "Ge", "Ge", "Ge", "Ge", "Ge", "Ge", "Ge", "Ge", "Ge", "Ge", "Ge", "Ge", "Ge", "Ge", "Ge", "Ge", "Ge", "Ge", "Ge", "Ge", "Ge", "Ge", "Ge", "Ge", "Ge", "Ge", "Ge", "Ge", "Ge", "Ge", "Ge", "Ge", "Ge", "Ge", "Ge", "Ge", "Ge", "Ge"], "positions_A": [[0.0, 7.836, 0.748], [1.976, 7.808, 2.099], [1.989, 1.974, 3.428], [7.806, 1.99, 4.814], [7.836, 0.0, 6.221], [1.977, 0.031, 7.628], [1.989, 1.977, 9.006], [0.031, 1.989, 10.385], [0.0, 3.918, 0.743], [1.973, 3.946, 2.046], [1.99, 5.862, 3.428], [0.031, 5.846, 4.814], [0.0, 3.918, 6.218], [1.974, 3.888, 7.569], [1.989, 5.86, 9.006], [7.805, 5.847, 10.385], [3.918, 0.0, 0.689], [5.86, 0.028, 2.099], [5.847, 1.974, 3.428], [3.946, 1.989, 4.813], [3.918, 0.0, 6.162], [5.859, 7.806, 7.628], [5.848, 1.976, 9.006], [3.89, 1.989, 10.383], [3.918, 3.918, 0.689], [5.863, 3.89, 2.046], [5.847, 5.862, 3.428], [3.89, 5.847, 4.813], [3.918, 3.918, 6.164], [5.862, 3.948, 7.569], [5.847, 5.859, 9.006], [3.946, 5.847, 10.383], [0.0, 7.836, 11.801], [1.976, 7.808, 13.152], [1.989, 1.974, 14.48], [7.806, 1.99, 15.867], [0.0, 3.918, 11.795], [1.973, 3.946, 13.099], [1.99, 5.862, 14.481], [0.031, 5.846, 15.867], [3.918, 0.0, 11.742], [5.86, 0.028, 13.152], [5.847, 1.974, 14.481], [3.946, 1.989, 15.866], [3.918, 3.918, 11.742], [5.863, 3.89, 13.099], [5.847, 5.862, 14.48], [3.89, 5.847, 15.866], [0.0, 0.0, 17.296], [1.959, 0.0, 18.729], [1.959, 1.959, 20.162], [0.0, 1.959, 21.595], [0.0, 0.0, 23.028], [1.959, 0.0, 24.461], [1.959, 1.959, 25.894], [0.0, 1.959, 27.327], [0.0, 0.0, 28.76], [1.959, 0.0, 30.193], [1.959, 1.959, 31.626], [0.0, 1.959, 33.058], [0.0, 3.918, 17.296], [1.959, 3.918, 18.729], [1.959, 5.877, 20.162], [0.0, 5.877, 21.595], [0.0, 3.918, 23.028], [1.959, 3.918, 24.461], [1.959, 5.877, 25.894], [0.0, 5.877, 27.327], [0.0, 3.918, 28.76], [1.959, 3.918, 30.193], [1.959, 5.877, 31.626], [0.0, 5.877, 33.058], [3.918, 0.0, 17.296], [5.877, 0.0, 18.729], [5.877, 1.959, 20.162], [3.918, 1.959, 21.595], [3.918, 0.0, 23.028], [5.877, 0.0, 24.461], [5.877, 1.959, 25.894], [3.918, 1.959, 27.327], [3.918, 0.0, 28.76], [5.877, 0.0, 30.193], [5.877, 1.959, 31.626], [3.918, 1.959, 33.058], [3.918, 3.918, 17.296], [5.877, 3.918, 18.729], [5.877, 5.877, 20.162], [3.918, 5.877, 21.595], [3.918, 3.918, 23.028], [5.877, 3.918, 24.461], [5.877, 5.877, 25.894], [3.918, 5.877, 27.327], [3.918, 3.918, 28.76], [5.877, 3.918, 30.193], [5.877, 5.877, 31.626], [3.918, 5.877, 33.058]]}, "superlattice_after_relaxing": {"cell_A": [[7.836, 0.0, 0.0], [0.0, 7.836, 0.0], [0.0, 0.0, 33.775]], "symbols": ["Ge", "Si", "Ge", "Ge", "Ge", "Ge", "Si", "Ge", "Si", "Si", "Si", "Ge", "Si", "Ge", "Ge", "Ge", "Ge", "Si", "Si", "Si", "Ge", "Ge", "Ge", "Si", "Si", "Si", "Ge", "Si", "Si", "Ge", "Si", "Si", "Ge", "Si", "Ge", "Ge", "Si", "Si", "Si", "Ge", "Ge", "Si", "Si", "Si", "Si", "Si", "Ge", "Si", "Ge", "Ge", "Ge", "Ge", "Ge", "Ge", "Ge", "Ge", "Ge", "Ge", "Ge", "Ge", "Ge", "Ge", "Ge", "Ge", "Ge", "Ge", "Ge", "Ge", "Ge", "Ge", "Ge", "Ge", "Ge", "Ge", "Ge", "Ge", "Ge", "Ge", "Ge", "Ge", "Ge", "Ge", "Ge", "Ge", "Ge", "Ge", "Ge", "Ge", "Ge", "Ge", "Ge", "Ge", "Ge", "Ge", "Ge", "Ge"], "positions_A": [[-0.0, 7.836, 0.732], [1.967, 7.814, 2.098], [1.984, 1.976, 3.428], [7.803, 1.991, 4.815], [7.836, -0.0, 6.221], [1.978, 0.032, 7.629], [1.99, 1.979, 9.008], [0.032, 1.992, 10.389], [-0.0, 3.918, 0.714], [1.967, 3.941, 2.036], [1.985, 5.86, 3.418], [0.034, 5.845, 4.815], [0.0, 3.918, 6.218], [1.975, 3.887, 7.567], [1.989, 5.859, 9.008], [7.804, 5.844, 10.389], [3.918, -0.0, 0.713], [5.869, 0.022, 2.098], [5.852, 1.976, 3.418], [3.948, 1.99, 4.803], [3.918, 0.0, 6.156], [5.859, 7.805, 7.629], [5.847, 1.977, 9.008], [3.89, 1.992, 10.386], [3.918, 3.918, 0.698], [5.87, 3.895, 2.036], [5.852, 5.86, 3.428], [3.888, 5.846, 4.803], [3.918, 3.918, 6.158], [5.861, 3.949, 7.567], [5.846, 5.858, 9.008], [3.946, 5.844, 10.386], [-0.0, 7.836, 11.801], [1.978, 7.806, 13.147], [1.993, 1.966, 14.48], [7.811, 1.964, 15.862], [0.0, 3.918, 11.807], [1.976, 3.948, 13.11], [1.993, 5.87, 14.489], [0.025, 5.872, 15.862], [3.918, 0.0, 11.738], [5.858, 0.03, 13.147], [5.843, 1.967, 14.489], [3.94, 1.964, 15.874], [3.918, 3.918, 11.75], [5.86, 3.888, 13.11], [5.844, 5.87, 14.48], [3.896, 5.872, 15.874], [-0.0, 0.0, 17.292], [1.969, 0.006, 18.711], [1.966, 1.957, 20.156], [-0.003, 1.958, 21.58], [0.0, 0.0, 23.019], [1.958, 0.001, 24.458], [1.958, 1.957, 25.896], [0.001, 1.957, 27.332], [0.0, -0.0, 28.772], [1.957, -0.003, 30.213], [1.956, 1.966, 31.635], [0.006, 1.983, 33.085], [-0.0, 3.918, 17.303], [1.969, 3.912, 18.718], [1.965, 5.879, 20.144], [0.003, 5.878, 21.58], [0.0, 3.918, 23.019], [1.958, 3.918, 24.46], [1.958, 5.879, 25.896], [-0.0, 5.879, 27.332], [0.0, 3.918, 28.762], [1.957, 3.921, 30.197], [1.956, 5.87, 31.646], [-0.006, 5.853, 33.085], [3.918, 0.0, 17.249], [5.867, -0.006, 18.711], [5.871, 1.957, 20.144], [3.921, 1.958, 21.592], [3.918, 0.0, 23.026], [5.878, -0.001, 24.458], [5.878, 1.957, 25.896], [3.918, 1.957, 27.332], [3.918, -0.0, 28.775], [5.879, 0.002, 30.213], [5.88, 1.966, 31.646], [3.912, 1.984, 33.071], [3.918, 3.918, 17.26], [5.867, 3.924, 18.718], [5.871, 5.879, 20.156], [3.915, 5.878, 21.592], [3.918, 3.918, 23.026], [5.878, 3.919, 24.46], [5.878, 5.879, 25.896], [3.919, 5.879, 27.332], [3.918, 3.918, 28.765], [5.88, 3.915, 30.197], [5.88, 5.87, 31.635], [3.924, 5.852, 33.071]]}, "run_times": ["r²SCAN+rVV10 relaxation of a strained layer in VASP, 2 runs (4 to 32 atoms): 169 to 937 s each on 16 vCPUs (AMD EPYC, Intel Xeon).", "r²SCAN and HSE06 levels of a strained layer in VASP, 2 runs (4 to 32 atoms): 235 to 923 s each on 16 vCPUs (AMD EPYC).", "r²SCAN levels of a strained layer, without and with spin–orbit coupling, in VASP, 2 runs (4 to 32 atoms): 37 to 814 s each on 16 vCPUs (AMD EPYC).", "r²SCAN relaxation of the superlattice in VASP (96 atoms): 1,685 s on 60 vCPUs (Intel Xeon)."]}